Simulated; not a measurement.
{"formula": "Ba3P6O6N8", "space_group": "P-3", "property": "point defect", "of": {"defect": "N vacancy", "site": ["N", "6g", 0.0229, 0.3283, 0.4019]}, "method": {"name": "r²SCAN supercell at one k-point, searched from several starting structures in PBEsol, corrected for its size, and set against HSE06's band edges", "program": "VASP 6.6.1, with our DFT code for the band edges and the permittivity, and pydefect 0.10.1 for the correction", "known_error": "Seven anion vacancies' levels were 0.6 eV from measured ones on average, and localised holes were up to 0.8 eV too deep; formation energies were 0.5 eV off for Schottky and Frenkel pairs, nearly all in halides, and a like calculation of neutral oxygen vacancies was 0.8 eV off."}, "notes": ["The remaining notes are on the crystal's structure and ground state.", "The gap in r²SCAN is typically 20 to 30% too narrow, by our tests."], "caution": "Some of these results are doubtful; see the notes after them.", "structure": {"cell": {"a": 7.419, "c": 6.333}, "sites": [["Ba", "1a", 0, 0, 0], ["Ba", "2d", "1/3", "2/3", 0.1146], ["P", "6g", 0.1763, 0.4002, 0.6027], ["O", "6g", 0.0772, 0.3679, 0.8211], ["N", "2d", "1/3", "2/3", 0.5724], ["N", "6g", 0.0229, 0.3283, 0.4019]], "relaxed_in": "r²SCAN", "starting_structure": "a measured one from the Crystallography Open Database"}, "values": {"host_band_gap_eV": 6.03, "stable_charges": [1, 0, -1, -2, -3], "further_charges_may_be_stable": true, "transition_levels": [{"charges": "+1/0", "above_valence_band_eV": 2.9, "below_conduction_band_eV": 3.13}, {"charges": "0/-1", "above_valence_band_eV": 3.07, "below_conduction_band_eV": 2.96, "kind": "hole localised at the defect"}, {"charges": "-1/-2", "above_valence_band_eV": 4.42, "below_conduction_band_eV": 1.6}, {"charges": "-2/-3", "above_valence_band_eV": 5.08, "below_conduction_band_eV": 0.95}], "formation_energy_with_fermi_level_at_valence_band_top_eV": {"+1": -0.52, "0": 2.38, "-1": 5.44, "-2": 9.86, "-3": 14.94}, "formation_energy_with_fermi_level_in_mid_gap_eV": 2.38, "growth_for_these_energies": {"chemical_potentials_from_elements_at_0_K_eV": {"N": -0.99}, "in_equilibrium_with": ["solid Ba₃P₁₄ from the Materials Project", "solid BaP₁₀ from the Materials Project", "solid Ba₃(PO₄)₂ from the Materials Project"]}, "unpaired_electrons": {"+1": 0, "0": 1, "-1": 0, "-2": 1, "-3": 0}}, "ground_state": {"method": "r²SCAN", "program": "our DFT code", "energy_above_hull_meV_per_atom": 0, "magnetic_order": "none"}, "notes_on_the_results": {"notes": ["Charges from +3 to −3 were calculated, in a supercell of 69 atoms whose images lie 9.8 Å apart. There, at one mean-value k-point, away from Γ, VASP relaxed 20 defect structures with PBEsol, and then, with r²SCAN, the best at each charge that the defect held. A relaxation stops, often at its first step in the second functional, once it is predicted to gain under 4 meV more in the first or 8 meV in the second, and that gain is counted. One that runs out of steps may have up to 50 meV left. The size correction (after Kumagai and Oba) uses a static permittivity of 9.9 to 11.0 by axis. Of two sites it is on the one that is lowest at a charge of +3, by 0.70 eV in PBEsol. Its other charges were started only there, and on another site its levels may differ.", "Aligned by the mean electrostatic potential, HSE06's valence-band top lies 0.64 eV below r²SCAN's, and its conduction-band bottom 0.28 eV above r²SCAN's, whose gap is 5.11 eV with the supercell's settings. Unless it is said below, a deep level stays put while those edges move, so its depth changes by that edge's shift.", "At the level (0/−1) the hole is localised on a pair of P that were 3.06 Å apart. Its energy is taken from the orbital that it empties, in the distorted cell with that orbital filled, since r²SCAN would spread it out, and moves with the valence-band top from r²SCAN to HSE06. In our tests holes that spread this far over their neighbours came out 0.2 to 0.3 eV too deep in a cell of the usual size.", "At a charge of +1, its 2 nearest P (at first 1.60 Å away) move by up to 0.3 Å inwards. At a charge of −1, its 2 nearest P (at first 1.60 Å away) move about 0.05 Å outwards. At a charge of −2, with one unpaired electron and 54% of the atoms' spin on one P, its 2 nearest P (at first 1.60 Å away) move about 0.05 Å inwards. At a charge of −3, one P atom nearby moves 1.0 Å, and then has 1 O at 1.70 Å and 1 N at 1.79 Å. At a charge of 0 the defect has the localised hole. It is shared by two P, which close from 3.06 to 2.91 Å and hold 30% and 24% of its orbital.", "By these energies the crystal can't form from N₂ and O₂ at 1000 K and 1 bar (−1.03 eV for N and −1.10 eV for O), so the growth that needs the least of those gases is taken, whether or not it is the best.", "The following capture's numbers are only for information, and aren't settled, since the carrier is loosely trapped, and in GaN such a one's emission came out 0.8 eV too low. At a charge of 0 the defect can capture an electron from the conduction-band bottom, which frees 2.96 eV. The atoms then move, by 3.5 amu^½ Å in mass-weighted distance, and give 1.23 eV to phonons, so the emission peaks at 1.73 eV. Of that relaxation, 0.35 eV is the correction for the cell's size, mostly for the ions' polarisation beyond it. The motion and its forces are only those within the cell. By the forces that set off that motion, the phonons' mean energy is 73 meV, and so the Huang–Rhys factor is 17. That makes the band 0.71 eV wide at half its height in the cold, and 0.75 eV at 300 K. The two states' parabolas cross 0.61 eV up, which is the classical barrier to capture without light. Any error in HSE06's gap passes into these energies.", "With the Fermi level at the valence-band top, O on N's site and a distant vacancy of O together cost 1.6 eV less, so there this vacancy may turn into such a pair. A separate search, for the crystal's doping limits, found this defect lower, with a formation energy at the valence-band top of 20.02 eV at a charge of −4, though perhaps on another site. So a stable charge or a level may be missing or wrong here. By this method a hole also traps itself in the perfect crystal, by 0.23 eV, so no more than the rest of its depth binds it to the defect.", "With the Fermi level less than 0.52 eV above the valence-band top, or less than 1.09 eV below the conduction-band bottom, its energy is below zero, so it would form until it had pushed the Fermi level back.", "The size correction reaches 1.8 eV, so the energy at a charge of −3 is less sure. By this method, the last electron at a charge of −3 is bound hardly more deeply, if at all, than one that traps itself in the perfect crystal, which gains 1.42 eV with its self-interaction avoided. So it may belong or pass to the host, and that charge may not be stable. The charge 0 is stable by only 0.08 eV, which is within this method's error, so it may not be stable at all. Only the nearest neighbours are listed, so longer bonds may be left out. HSE06 often makes so wide a gap too narrow, by a few tenths of an eV or, in the widest, by over 2 eV, so levels may lie further from one edge or both than is given, and one just inside the true gap may be missed. The edges' error also passes into the formation energies of charged states, and of those with a shallow or localised carrier."]}, "run_times": {"this_property": ["Our DFT code, r²SCAN single point (23 atoms, 36 k-points): 11 s on 4 vCPUs (AMD EPYC).", "Our DFT code, HSE06 single point with band energies (23 atoms, 18 k-points, bands at 2 k-points): 61 s on 16 vCPUs (AMD EPYC).", "Our DFT code, r²SCAN single point with band energies (23 atoms, 80 k-points, bands at 4 k-points): 15 s on 4 vCPUs (AMD EPYC).", "Our DFT code, r²SCAN DFPT Γ-point phonons, permittivity and Born charges with their ground state (23 atoms, 36 k-points, further k-points of its own for the field's response): 33 s on 16 vCPUs (AMD EPYC).", "pydefect, finite-size charge corrections, 26 runs: 2 to 3 s each on 4 vCPUs, summing to 59 s.", "Its runs, timed or not, include those on the perfect crystal, and any on an element, but not those behind its hull of competing phases."]}}